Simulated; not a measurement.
{"material": "amorphous Zr₉₀Al₁₀ oxide", "nominal_atomic_percent": {"Al": 3.39, "O": 66.1, "Zr": 30.51}, "how_its_cells_were_made": "The learned potential PET-MAD-S 1.6 cooled 6 melts of about 100 atoms (starting temperature 3500 to 4000 K) at 81 to 260 K/ps, with its pressure corrected to DFT's, to 45% of their starting temperature, and then to 300 K in a few ps. VASP, in r²SCAN+rVV10 without spin, then relaxed each glass's atoms and volume at 0 K. Springs kept the hot anions from pairing. So fast a quench leaves more disorder than a real glass has, and the composition may really crystallise or unmix.", "cell": "Number 6 of 6. One cell's values scatter about the glass's.", "atoms_in_the_cell": {"Al": 2, "O": 65, "Zr": 31}, "structure": {"method": "A learned potential's quench, last relaxed in r²SCAN+rVV10 by our DFT code.", "cubic_cell_side_angstrom": 10.589, "positions_angstrom": {"Al": [[7.52, 6.14, 8.9], [7.88, 3.15, 9.43]], "O": [[3.53, 4.21, 1.91], [8.66, 0.49, 5.53], [10.39, 2.04, 4.1], [1.35, 10.18, 0.27], [2.78, 9.63, 7.47], [3.65, 3.98, 4.82], [5.69, 3.22, 2.62], [2.81, 6.67, 6.15], [2.82, 1.34, 5.27], [9.49, 7.09, 1.12], [8.02, 2.09, 2.57], [0.67, 7.34, 8.41], [0.13, 4.79, 8.55], [6.09, 9.85, 5.75], [6.49, 2.25, 5.45], [3.36, 6.6, 3.52], [6.92, 10.38, 2.79], [0.61, 9.36, 5.1], [1.87, 9.49, 2.86], [6.44, 3.03, 0.11], [8.54, 6.26, 3.9], [4.44, 9.05, 1.87], [5.08, 4.69, 6.94], [9.1, 8.94, 2.95], [3.01, 1.9, 8.8], [0.59, 4.25, 5.76], [3.63, 7.51, 8.77], [9.41, 4.27, 2.41], [4.6, 0.79, 3.1], [8.68, 3.91, 5.04], [8.58, 7.5, 9.21], [8.39, 4.85, 9.71], [4.08, 3.98, 9.8], [0.36, 6.77, 5.41], [5.99, 8.66, 8.75], [5.45, 7.24, 6.31], [3.67, 9.01, 5.01], [0.84, 6.95, 2.93], [0.53, 10.11, 8.34], [4.27, 1.58, 0.77], [6.82, 5.53, 1.9], [10.38, 0.47, 2.28], [4.0, 6.4, 0.72], [5.06, 0.46, 7.76], [2.11, 1.66, 2.6], [6.42, 7.83, 3.77], [0.93, 2.27, 0.28], [6.36, 5.12, 4.76], [6.4, 2.67, 8.24], [8.55, 2.91, 7.51], [6.42, 0.37, 10.41], [1.14, 4.96, 0.28], [3.67, 9.66, 10.15], [8.91, 1.99, 10.23], [0.61, 2.2, 8.19], [8.67, 8.29, 6.24], [2.54, 4.66, 7.88], [8.37, 10.52, 8.08], [9.44, 9.73, 0.1], [1.33, 7.58, 0.34], [1.25, 4.28, 2.99], [7.64, 5.79, 7.16], [5.91, 6.03, 9.66], [6.81, 8.27, 0.7], [0.49, 0.91, 6.16]], "Zr": [[6.93, 3.93, 6.48], [3.73, 2.73, 3.37], [5.22, 9.49, 3.8], [5.25, 4.59, 0.88], [7.37, 7.06, 5.5], [2.25, 0.96, 7.21], [4.91, 8.07, 10.57], [4.96, 1.78, 9.41], [6.24, 1.36, 1.65], [9.85, 9.76, 6.67], [10.25, 6.27, 9.95], [3.12, 10.56, 1.39], [10.4, 5.31, 4.06], [6.87, 0.85, 6.78], [1.67, 3.56, 9.39], [4.69, 8.97, 7.13], [0.11, 8.88, 1.62], [4.37, 5.76, 5.09], [10.03, 2.7, 6.19], [0.15, 2.74, 2.12], [10.42, 0.85, 9.85], [1.95, 7.86, 4.52], [4.26, 5.55, 8.47], [7.7, 9.38, 9.7], [1.1, 5.83, 7.05], [2.26, 5.88, 1.78], [7.83, 7.37, 2.23], [1.3, 0.55, 4.19], [8.72, 0.36, 3.46], [7.55, 4.09, 3.26], [1.92, 8.79, 9.27]]}}, "density": {"method": "The volume that VASP's r²SCAN+rVV10 gave after the learned potential's quench.", "known_error": "It was 4% from the measured density (root mean square) in 45 oxide glasses and dense films.", "g_per_cm3": 5.49}, "thermal_conductivity": {"method": "Calculated by the harmonic theory of Allen and Feldman, in r²SCAN+rVV10 without spin, by our plane-wave PAW DFT code. That relaxed the cell's atoms again at its volume, to 0.003 eV/Å, and found its force constants by perturbation theory, at 500 eV and Γ. They were interpolated to 4×4×4 wavevectors, with the long-ranged forces of the Born charges. A mode's diffusivity sums its couplings to the others by the heat flux, and we gave that sum's delta function a Gaussian's standard deviation of 1.2 meV, which is four spacings of the lower half of the modes. The modes have Bose–Einstein statistics, and the structure is frozen at every temperature. Anharmonicity, the long free paths of sound waves, any electrons' heat and a film's interfaces are left out.", "known_error": "It usually reads low, and it failed its check on films. For about 55 bulk oxide glasses at room temperature, it gave a median 0.8 of the measured value, and 0.65 to 1.1 for eight in ten. About a quarter of those were measured as diffusivities, which we multiplied by our own heat capacities. For 19 oxide and nitride films the median was 0.8 too, but that range was 0.5 to 1.6, and it predicted the changes between one laboratory's films no better than assuming none. In–Zn and In–Ga–Zn oxides read 0.45 to 0.75, and no oxide of Hf or Zr could be checked. Other temperatures are nearly unchecked, and the cold values can be much lower still, as Si₃N₄'s was at 100 K.", "at_300_k_w_per_m_k": 1.08, "along_x_y_and_z_at_300_k_w_per_m_k": [1.1, 1.11, 1.03], "by_temperature_w_per_m_k": {"100 K": 0.499, "150 K": 0.725, "200 K": 0.887, "250 K": 1.0, "300 K": 1.08, "400 K": 1.18, "500 K": 1.23, "600 K": 1.26}}, "dielectric_response": {"method": "Perturbation theory in r²SCAN+rVV10 by our DFT code, on a shifted 2×2×2 mesh, with the ions' part from the harmonic modes at Γ. One soft mode can dominate that part in a cell.", "known_error": "These weren't themselves checked against measurements. In 356 oxide cells both constants were a median 2% above those of a method in VASP, whose static constant erred by about 25% against measured oxides. That one was 1.6 to 1.8 times too high for five of nine films with much La or Zr, and only 0.4 to 0.6 of the four highest measured constants, those of Nb₂O₅, SrTa₂O₆, LaLuO₃ and a bismuth borate.", "electronic_dielectric_constant": 4.68, "static_dielectric_constant": 23.8, "mean_born_charges_e": {"Al": 3.08, "O": -2.56, "Zr": 5.18}}, "notes_on_the_results": {"remarks": ["2 of the 6 melts showed Bragg peaks at first, and ended amorphous only when cooled again, faster."]}, "run_times": ["r²SCAN+rVV10 relaxation, perturbation theory with a field and Allen–Feldman sums in our DFT code (98 atoms): 531 s on 16 vCPUs (AMD EPYC)."]}